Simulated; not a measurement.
{"formula": "LiSrHg2F8", "space_group": "P-1", "property": "Bader charges", "method": {"name": "r²SCAN, with Bader's analysis of the density", "program": "our DFT code", "known_error": "In our tests on over 100 crystals, our DFT code's and VASP's mean charges of an element differed by 0.01 e in the median, and by about 0.3 e at most, in perchlorates, where our DFT code's match a calculation with all the electrons."}, "notes": ["Sites are numbered by element in the order of the structure's list, and are given only where an element's atoms differ by 0.05 e or more.", "A Bader charge is not an oxidation state: in a salt it's usually smaller, and in an alloy it also counts how the atoms share the space.", "Our own script averages the atoms' charges, and gives any maximum of the density on a bond between two like atoms of a non-metal or metalloid to those atoms.", "Electrons between the atoms, as in an electride, count as an atom's unless the density has a maximum there.", "The values leave out spin–orbit coupling.", "The remaining notes are on the crystal's structure and ground state.", "Without a U, r²SCAN can turn an insulating oxide or halide with moments into a metal.", "r²SCAN can give a metal moments that are too large, or that the real one lacks, and can choose the wrong order."], "caution": "The crystal's structure or ground state is in some doubt; see the notes after the results.", "values": {"mean_charges_e": {"Li": 0.93, "Sr": 1.73, "Hg": 1.47, "F": -0.7}, "charges_of_unlike_sites_e": {"F1": -0.74, "F2": -0.68, "F3": -0.66, "F4": -0.72}, "mean_basin_volumes_Å3": {"Li": 3.7, "Sr": 16.0, "Hg": 17.1, "F": 14.7}}, "structure": {"cell": {"a": 4.038, "b": 5.443, "c": 7.823, "alpha": 90.41, "beta": 88.57, "gamma": 86.14}, "sites": [["Li", "1a", 0, 0, 0], ["Sr", "1b", 0, 0, 0.5], ["Hg", "2i", 0.4712, 0.5312, 0.7704], ["F", "2i", 0.0518, 0.8164, 0.7941], ["F", "2i", 0.0518, 0.6654, 0.2864], ["F", "2i", 0.4431, 0.2475, 0.9585], ["F", "2i", 0.4722, 0.2518, 0.4601]], "relaxed_in": "r²SCAN", "starting_structure": "a calculated one from the Alexandria database"}, "ground_state": {"method": "r²SCAN", "program": "our DFT code", "energy_above_hull_meV_per_atom": 61, "magnetic_order": "ferromagnetic", "kind_of_order_is_decided_in_this_method": false}, "notes_on_the_results": {"notes": ["The remaining notes are on the crystal's structure and ground state.", "The magnetic order is undecided, since the lowest states are too close to rank with confidence.", "The ground state's Fermi level lies about 0.2 eV below a gap of about 2.8 eV, with 1 hole between them for every 12 atoms."]}, "run_times": {"this_property": ["Our DFT code, r²SCAN single point with Bader charges (12 atoms, 576 k-points, spin-polarised): 2.0 min on 16 vCPUs (Intel Xeon)."]}}